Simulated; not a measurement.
{"material": "amorphous AlNdO₃ on 4H-SiC", "family": "amorphous insulators on GaN and silicon carbide", "design": {"channel": "4H-SiC", "host": "Al", "guest": "Nd", "share": 0.5, "nitrogen": 0}, "what": "one cell of amorphous AlNdO₃", "formula": "Al21Nd21O63", "method": "Quenched from the melt with the learned potential PET-MAD, which also gave the vibrations, and relaxed with its cell in r²SCAN (our DFT code). The gap with vibrations is from one snapshot, so its difference from the gap at rest is noisy. A gap is at Γ. It passes over one filled level for every 20 anions, and up to as many empty ones that are spread over fewer than ten atoms. The optical permittivity is from r²SCAN in VASP.", "check_against_measurements": {"summary": "Barriers for holes were compared with 18 photoemission values from three groups, mostly of simple oxides on GaN. A change of insulator within one group's values was 0.63 eV off, against 1.03 eV for predicting no change, but among the metal oxides alone it was hardly better than predicting no change. Barriers for electrons failed the same check (1.6 eV off, no better than no change), and oxynitrides, the interface's own dipole and the other properties are unchecked.", "properties": {"barrier for holes": {"bar": "missed, with an error in a change of 0.63 eV, where 0.5 was allowed and predicting no change gives 1.03", "least_change_taken_as_resolved": "0.65 eV"}}, "failed": {"barrier for electrons": "an error in a change of 1.63 eV, against a bar of 0.50 and 1.60 for predicting no change"}}, "known_limit": "Against 12 measured cases on GaN and SiC, ten of this method's conduction edges were within about 0.8 eV, as often high as low. MgO's was about 3 eV too low, and that of an oxide of Al and Ti 1.5 eV too high. So a change in the barrier for electrons between insulators was no better than predicting none. Where our DFT code holds a lanthanide's 4f shell in the core, it uses pslibrary's PAW files with an added f projector. That projector was set by agreement with VASP, so a repeat in VASP isn't wholly independent.", "caveats": ["The learned potential treated Nd as La. DFT has Nd with its 4f shell in the core, so the edges leave out any 4f levels.", "By our own rule, a cell is partly crystallised if its cations' strongest Bragg peak is over half a perfect crystal's. Glassy ones have 0.15 to 0.4 of it, and some lie between.", "The hybrid's gaps of these glasses can miss those of real films by about 2 eV either way. Silica's is 9.9 eV against a measured 8.9 (Afanas'ev and Stesmans, 2000), and MgO's barriers on GaN are 2.3 eV for holes and 0.1 for electrons, against a measured 1.2 and 2.8 (Supardan and colleagues, 2019)."], "quench_ps": 14.1, "partly_crystallised": false, "density_g_cm3": 5.05, "optical_permittivity_zz": 3.379, "gap_ev": {"r2scan": 4.03, "hse06": 5.032, "dielectric_dependent_pbe0": 6.181, "dielectric_dependent_pbe0_with_vibrations": 6.035}, "cations": {"Al": {"anions_around": 4.143, "median_bond_angstrom": 1.772}, "Nd": {"anions_around": 6.619, "median_bond_angstrom": 2.423}}, "largest_force_left_ev_angstrom": 0.039, "structure_from_learned_potential": {"lattice_angstrom": [[11.627, 0.0, 0.0], [0.0, 11.627, 0.0], [0.0, 0.0, 11.627]], "sites_fractional": [["O", 0.0814, 0.2954, 0.7319], ["Al", 0.0637, 0.4808, 0.1626], ["Nd", 0.3024, 0.9305, 0.5023], ["Nd", 0.2113, 0.6066, 0.4116], ["Al", 0.9585, 0.7653, 0.5577], ["Al", 0.8591, 0.1726, 0.5461], ["O", 0.8521, 0.7964, 0.4526], ["O", 0.9373, 0.4501, 0.2457], ["O", 0.6884, 0.9515, 0.3637], ["O", 0.1776, 0.0197, 0.6411], ["O", 0.3396, 0.1326, 0.3787], ["O", 0.6533, 0.0517, 0.8361], ["Nd", 0.1586, 0.8582, 0.7774], ["Nd", 0.6809, 0.7327, 0.0248], ["O", 0.8557, 0.4591, 0.7407], ["Nd", 0.6815, 0.3042, 0.3882], ["Al", 0.9679, 0.2087, 0.7939], ["Nd", 0.2702, 0.1579, 0.7549], ["Al", 0.0809, 0.9597, 0.2767], ["Al", 0.6068, 0.1806, 0.896], ["O", 0.8816, 0.2797, 0.8983], ["O", 0.0401, 0.1758, 0.5296], ["O", 0.5542, 0.5152, 0.3452], ["O", 0.0264, 0.6613, 0.4686], ["O", 0.3736, 0.5472, 0.5214], ["Al", 0.5975, 0.5301, 0.1974], ["Nd", 0.1688, 0.428, 0.8899], ["O", 0.7047, 0.1621, 0.5168], ["O", 0.153, 0.3605, 0.1949], ["Nd", 0.4335, 0.9201, 0.9654], ["O", 0.9952, 0.8915, 0.6343], ["O", 0.1215, 0.6241, 0.8498], ["Nd", 0.6952, 0.7127, 0.6528], ["O", 0.2057, 0.9243, 0.1979], ["O", 0.866, 0.156, 0.6959], ["Nd", 0.5927, 0.0653, 0.6384], ["O", 0.5436, 0.5839, 0.0715], ["Al", 0.3322, 0.8513, 0.2379], ["Nd", 0.5228, 0.4715, 0.9047], ["O", 0.1068, 0.6168, 0.2142], ["O", 0.0682, 0.8487, 0.9795], ["O", 0.7399, 0.56, 0.4924], ["O", 0.408, 0.1226, 0.6127], ["Nd", 0.9183, 0.6163, 0.8704], ["Al", 0.2961, 0.4095, 0.1678], ["O", 0.0242, 0.0824, 0.854], ["O", 0.5539, 0.1668, 0.2555], ["O", 0.0864, 0.4093, 0.4862], ["O", 0.3745, 0.7966, 0.1059], ["Al", 0.3621, 0.2003, 0.0169], ["Nd", 0.2163, 0.6975, 0.0347], ["O", 0.3738, 0.0862, 0.1155], ["O", 0.337, 0.4624, 0.3006], ["O", 0.6139, 0.9048, 0.0728], ["Nd", 0.0118, 0.26, 0.3281], ["Al", 0.7791, 0.3749, 0.8351], ["O", 0.3016, 0.7709, 0.3589], ["Al", 0.0448, 0.0163, 0.5467], ["Nd", 0.9161, 0.679, 0.2842], ["O", 0.0088, 0.4748, 0.0211], ["O", 0.0473, 0.0961, 0.2175], ["O", 0.4159, 0.3171, 0.105], ["Al", 0.5576, 0.8835, 0.401], ["O", 0.3296, 0.7708, 0.8705], ["O", 0.3494, 0.462, 0.8115], ["O", 0.4999, 0.9238, 0.5331], ["O", 0.1081, 0.9541, 0.423], ["O", 0.7347, 0.9137, 0.6208], ["O", 0.6441, 0.307, 0.82], ["O", 0.7084, 0.6281, 0.2434], ["Al", 0.4225, 0.0874, 0.2628], ["Nd", 0.9171, 0.4924, 0.557], ["Al", 0.7899, 0.9306, 0.4764], ["Nd", 0.3637, 0.634, 0.7063], ["O", 0.878, 0.7133, 0.0696], ["O", 0.478, 0.3206, 0.4596], ["O", 0.9728, 0.8662, 0.219], ["O", 0.8977, 0.677, 0.6652], ["O", 0.5924, 0.7433, 0.4397], ["O", 0.8138, 0.2198, 0.2406], ["O", 0.2271, 0.233, 0.9628], ["O", 0.2628, 0.2808, 0.579], ["O", 0.6458, 0.1999, 0.0411], ["Al", 0.6545, 0.6223, 0.3889], ["Al", 0.558, 0.2665, 0.1438], ["Al", 0.4317, 0.4578, 0.4177], ["Nd", 0.7338, 0.037, 0.1726], ["O", 0.7708, 0.7722, 0.8451], ["O", 0.8587, 0.9631, 0.0256], ["O", 0.8955, 0.0375, 0.4803], ["O", 0.2479, 0.7716, 0.6188], ["O", 0.2706, 0.503, 0.0521], ["O", 0.4536, 0.1767, 0.8988], ["Al", 0.9462, 0.8487, 0.0689], ["Al", 0.1172, 0.297, 0.5798], ["O", 0.5577, 0.6207, 0.7784], ["O", 0.7492, 0.4797, 0.946], ["Al", 0.3724, 0.2186, 0.4989], ["Nd", 0.1229, 0.0592, 0.0293], ["Nd", 0.8397, 0.9668, 0.812], ["Nd", 0.8349, 0.358, 0.0894], ["O", 0.6399, 0.387, 0.1791], ["O", 0.2663, 0.0019, 0.8876], ["O", 0.4499, 0.9378, 0.2973], ["O", 0.8632, 0.3092, 0.4744]]}, "structure_after_r2scan": {"lattice_angstrom": [[11.698, -0.209, -0.007], [-0.209, 11.471, 0.015], [-0.007, 0.015, 11.283]], "sites_fractional": [["O", 0.0935, 0.2831, 0.741], ["Al", 0.0741, 0.4784, 0.157], ["Nd", 0.2988, 0.9325, 0.5064], ["Nd", 0.2066, 0.6048, 0.418], ["Al", 0.9573, 0.7647, 0.558], ["Al", 0.8551, 0.1712, 0.5454], ["O", 0.8462, 0.7891, 0.4538], ["O", 0.9419, 0.4516, 0.2444], ["O", 0.6857, 0.9492, 0.3593], ["O", 0.177, 0.025, 0.6447], ["O", 0.3441, 0.1315, 0.383], ["O", 0.6458, 0.0477, 0.8372], ["Nd", 0.158, 0.8636, 0.7798], ["Nd", 0.6908, 0.7471, 0.0276], ["O", 0.888, 0.4401, 0.7403], ["Nd", 0.6854, 0.317, 0.3917], ["Al", 0.972, 0.2016, 0.8027], ["Nd", 0.2775, 0.165, 0.7571], ["Al", 0.0807, 0.9546, 0.2777], ["Al", 0.6062, 0.1824, 0.8918], ["O", 0.8801, 0.2676, 0.9075], ["O", 0.0452, 0.1791, 0.5228], ["O", 0.5402, 0.5332, 0.3309], ["O", 0.0237, 0.6616, 0.4673], ["O", 0.3698, 0.5545, 0.5263], ["Al", 0.5964, 0.5381, 0.1846], ["Nd", 0.1656, 0.4301, 0.8856], ["O", 0.7033, 0.164, 0.5158], ["O", 0.1449, 0.3472, 0.202], ["Nd", 0.4292, 0.9195, 0.9723], ["O", 0.9902, 0.8926, 0.6415], ["O", 0.1211, 0.626, 0.8483], ["Nd", 0.6989, 0.7142, 0.6477], ["O", 0.2058, 0.9243, 0.1954], ["O", 0.8709, 0.1499, 0.6981], ["Nd", 0.5934, 0.0618, 0.6381], ["O", 0.5553, 0.5852, 0.0476], ["Al", 0.3281, 0.8497, 0.2411], ["Nd", 0.5382, 0.4704, 0.8796], ["O", 0.1076, 0.6194, 0.2171], ["O", 0.067, 0.8503, 0.9793], ["O", 0.7404, 0.5371, 0.4679], ["O", 0.4166, 0.13, 0.6196], ["Nd", 0.9184, 0.6107, 0.8695], ["Al", 0.2877, 0.4024, 0.1748], ["O", 0.0154, 0.0717, 0.8678], ["O", 0.5588, 0.1708, 0.2596], ["O", 0.093, 0.4226, 0.5011], ["O", 0.3691, 0.7874, 0.1105], ["Al", 0.3649, 0.2078, 0.0169], ["Nd", 0.2072, 0.6993, 0.0346], ["O", 0.3768, 0.0888, 0.1144], ["O", 0.3224, 0.4614, 0.3103], ["O", 0.6027, 0.9108, 0.0733], ["Nd", 0.0035, 0.2548, 0.3239], ["Al", 0.7907, 0.3635, 0.8278], ["O", 0.2964, 0.7753, 0.3687], ["Al", 0.0452, 0.0197, 0.5492], ["Nd", 0.9189, 0.6664, 0.2813], ["O", 0.0068, 0.4686, 0.0154], ["O", 0.0438, 0.0895, 0.2158], ["O", 0.4161, 0.3248, 0.1126], ["Al", 0.5542, 0.8792, 0.4043], ["O", 0.3277, 0.7758, 0.8701], ["O", 0.3489, 0.4696, 0.8228], ["O", 0.4945, 0.9192, 0.5382], ["O", 0.1074, 0.9493, 0.4275], ["O", 0.7329, 0.9148, 0.621], ["O", 0.6521, 0.3024, 0.8024], ["O", 0.7083, 0.6405, 0.2333], ["Al", 0.4271, 0.0881, 0.2655], ["Nd", 0.9192, 0.4925, 0.5516], ["Al", 0.7893, 0.9269, 0.4721], ["Nd", 0.3592, 0.6408, 0.712], ["O", 0.8836, 0.6999, 0.0643], ["O", 0.4849, 0.3326, 0.46], ["O", 0.9746, 0.8546, 0.2225], ["O", 0.8928, 0.6692, 0.6644], ["O", 0.6001, 0.742, 0.4502], ["O", 0.8151, 0.223, 0.2386], ["O", 0.2298, 0.2378, 0.9647], ["O", 0.2685, 0.2841, 0.5793], ["O", 0.645, 0.2084, 0.0399], ["Al", 0.6553, 0.6249, 0.3822], ["Al", 0.5594, 0.2742, 0.1464], ["Al", 0.4286, 0.4676, 0.4191], ["Nd", 0.7255, 0.0426, 0.1718], ["O", 0.7697, 0.7686, 0.8413], ["O", 0.8383, 0.9386, 0.0317], ["O", 0.8954, 0.0379, 0.476], ["O", 0.2406, 0.7731, 0.6213], ["O", 0.239, 0.5001, 0.0669], ["O", 0.4549, 0.1932, 0.8948], ["Al", 0.9452, 0.8423, 0.0698], ["Al", 0.1237, 0.2992, 0.5819], ["O", 0.555, 0.6216, 0.7553], ["O", 0.7555, 0.4765, 0.9301], ["Al", 0.3803, 0.2245, 0.5019], ["Nd", 0.1334, 0.0598, 0.0326], ["Nd", 0.8341, 0.9653, 0.8143], ["Nd", 0.8345, 0.3653, 0.0887], ["O", 0.6461, 0.3957, 0.1827], ["O", 0.2689, 0.0065, 0.8883], ["O", 0.4496, 0.937, 0.2984], ["O", 0.8664, 0.3098, 0.4755]]}, "run_times": ["r²SCAN and HSE06 on the channel's crystal in our DFT code (8 atoms): 8 s on 16 vCPUs (Intel Xeon).", "melt, quench and vibrations of the glass with PET-MAD, 6 runs (105 atoms): 1,451 to 5,442 s each on 4 vCPUs (AMD EPYC, Intel Xeon).", "r²SCAN relaxation of the glass in our DFT code, 6 runs (105 atoms): 212 to 627 s each on 16 vCPUs (AMD EPYC, Intel Xeon).", "levels of the glass in our DFT code, once with HSE06 and twice with dielectric-dependent PBE0, 6 runs (105 atoms): 181 to 451 s each on 16 vCPUs (AMD EPYC).", "melt and quench of the insulator on the channel with PET-MAD, 10 runs (280 atoms): 834 to 1,718 s each on 16 vCPUs (AMD EPYC).", "r²SCAN relaxation of the stack in our DFT code, 10 runs (376 atoms): 220 to 692 s each on 16 vCPUs (AMD EPYC, Intel Xeon)."]}